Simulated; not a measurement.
{"formula": "RbFe2SnBr8", "space_group": "P1", "property": "magnetic ground state among collinear orders", "method": {"name": "r²SCAN+U+rVV10 (U = 2.5 eV on Fe)", "program": "dft", "known_error": "On oxides and halides with a U in our tests, it told rightly whether a magnet has a net moment or is an antiferromagnet in 158 of 184, missed measured ordered moments by 0.3 μB on average, and gave an order to 10 of 11 that really have none. Its competing phases and elements may have used any of our builds. Put on one zero, their energies agreed within 0.13 meV per atom in nine of ten, but about one magnetic run in fifty ended in another state."}, "notes": ["The moments are spins alone, and a site's is that within a sphere whose radius is about 0.4 of its atom's shortest bond.", "A label such as Fe1 counts that element's sites, in the structure's order.", "The values with spin–orbit coupling rest on a further run, with no atom moved and the spins started along c. All the others leave it out.", "In our tests on five chlorides and bromides, the gap in r²SCAN with a U was up to 1.5 eV too narrow.", "With a U, an order of the d orbitals can distort a crystal far more than it really does."], "caution": "Some of these results are doubtful; see the notes after them.", "structure": {"cell": {"a": 6.228, "b": 6.507, "c": 11.133, "alpha": 87.2, "beta": 86.32, "gamma": 63.47}, "sites": [["Rb", "1a", 0, 0, 0], ["Fe", "1a", 0.2313, 0.3539, 0.2563], ["Fe", "1a", 0.6454, 0.5878, 0.7432], ["Sn", "1a", 0.8907, 0.057, 0.4724], ["Br", "1a", 0.1578, 0.753, 0.2838], ["Br", "1a", 0.2698, 0.9015, 0.7165], ["Br", "1a", 0.3933, 0.2251, 0.0588], ["Br", "1a", 0.4635, 0.0669, 0.4127], ["Br", "1a", 0.5992, 0.2491, 0.7283], ["Br", "1a", 0.7646, 0.6022, 0.9373], ["Br", "1a", 0.8177, 0.3804, 0.2831], ["Br", "1a", 0.9361, 0.5739, 0.5919]], "relaxed_in": "r²SCAN+U+rVV10 (U = 2.5 eV on Fe)", "starting_structure": "a calculated one from the Alexandria database"}, "values": {"magnetic_order": "antiferromagnetic", "kind_of_order_is_decided_in_this_method": true, "net_moment_μB_per_formula_unit": 0.0, "site_moments_μB": {"Fe1": [3.52, -3.52], "Fe2": [3.88, -3.88], "Br3": [0.05, -0.05], "Br6": [0.13, -0.13], "Br1": [0.03, -0.03], "Br5": [0.13, -0.13], "Br7": [0.03, -0.03], "Br8": [0.12, -0.12], "Br2": [0.14, -0.14]}, "with_spin_orbit": {"sizes_of_spin_moments_μB": {"Fe": {"from": 3.52, "to": 3.88}}}, "without_it_on_the_same_k_points": {"sizes_of_spin_moments_μB": {"Fe": {"from": 3.52, "to": 3.88}}}, "list_of_orders": [{"order": "the ground state's order (spins opposed in none of the Fe1–Fe2 pairs at 6.19 Å, all of the Fe1–Fe1 pairs at 6.23 Å, none at 6.51 Å and all of the Fe1–Fe2 pairs at 6.51 Å)", "energy_meV_per_magnetic_atom": -2.0}, {"order": "spins opposed in all of the Fe1–Fe2 pairs at 6.19 Å, all of the Fe1–Fe1 pairs at 6.23 Å, none at 6.51 Å and all of the Fe1–Fe2 pairs at 6.51 Å", "energy_meV_per_magnetic_atom": -2.0}, {"order": "spins opposed in none of the Fe1–Fe2 pairs at 6.19 Å, all of the Fe1–Fe1 pairs at 6.23 Å, all at 6.51 Å and none of the Fe1–Fe2 pairs at 6.51 Å", "energy_meV_per_magnetic_atom": -1.7}, {"order": "parallel spins", "energy_meV_per_magnetic_atom": 0}]}, "ground_state": {"method": "r²SCAN+U+rVV10", "program": "dft", "energy_above_hull_meV_per_atom": 104}, "notes_on_the_results": {"notes": ["By their coarse meshes of k-points, the list's energies can be several meV off.", "The crystal's relaxation began in space group P-3 with 12 atoms in the primitive cell, and didn't keep that symmetry.", "Spins are parallel out to 6.19 Å, and opposed in all of the Fe1–Fe1 pairs at 6.23 Å and in all of the Fe2–Fe2 pairs at 6.23 Å. The spins form (100) layers 2.3 to 3.3 Å apart, two up and two down. With its spins parallel, the net moment is 9.00 μB per formula unit, which counts the spin outside the spheres too.", "This is the lowest state found from 22 collinear starts. The list's distances and energies, per Fe, are from rougher runs with fewer k-points, on the structure relaxed from parallel spins. With the full k-points, and relaxed only where that promised a gain, this state lies 2.0 meV per Fe below parallel spins. Relaxing this order promised next to no gain, so its structure is the one to which the parallel start relaxed. The list leaves out further states, from −1.7 up.", "The electrons with a U may settle in several states, and this is the lowest that a search found in this cell. The orbitals with a U have less symmetry than the starting structure, and the atoms were free to follow. A run that starts from free atoms' orbitals, with high parallel spins, ends instead in a metal. That lies 39 meV per atom above the lowest state that a search of the orbitals finds, with both on a starting guess that a learned potential had relaxed and DFT hadn't."]}}